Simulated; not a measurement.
{"material": "amorphous SiO₂/largely crystalline HfO₂ with an oxide layer of 50% Be and 50% P", "family": "dipole layers between amorphous silica and largely crystalline hafnia", "design": {"dopant": "Be", "codopant": "P", "share": 50}, "added_cations_1e14_per_cm2": {"Be": 3.63, "P": 3.63}, "method": "Learned potentials made this structure. NEP89 quenched the two films, and PET-MAD relaxed them, and then, with every mass set to 25 u, melted the middle of the stack at 5000 K, held it at 3200 K for 4.5 ps, cooled it to 1400 K in 9 ps and then to 100 K, and relaxed it. r²SCAN at 500 eV (PAW, Γ point, dipole correction) then relaxed it for up to 12 steps, towards 0.12 eV/Å. Atoms tagged 0 stayed where the potentials put them, and those tagged 2 moved as one body. The undoped stacks' and crystalline oxides' values were calculated beforehand in the DFT code, with the same PAW files. A threshold shift is the vacuum step of a blank, which is the same stack with a layer of HfO₂, less this stack's. In trials with P alone, no chain of bonds joined the silica to the hafnia in 3 of 16 cells. The shift of such a cell is that of two separate faces with the oxide between them, and not of a bonded gate stack.", "check_against_measurements": "This method missed its check: for six elements, differences between mean shifts were 0.32 V off, where 0.25 was allowed and predicting no change gives 0.44. That supports a large change's direction, and not its size. The other quantities are unchecked. No measured shift was compared for Be. No measured shift was compared for P.", "limits": "There is no silicon channel, gate metal or fixed charge, and the layer was put at the interface by hand. The potentials have no explicit long-range electrostatics. PET-MAD's energies favour large dipoles more than r²SCAN's do, so it probably exaggerates differences between layers. The slab's free faces can set its gap. The melt's height is fixed by an assumed volume for each oxide, which the added thickness mostly repeats.", "note": "This is one small glass. Its step scatters from glass to glass by 0.6 to 1.2 V, depending on the layer, so only the mean of many is a prediction. A state's shares are as the DFT code divides it among the atoms, and another division would give other shares.", "zero_of_the_shifts": "The blank only adds HfO₂ to HfO₂, which should shift nothing, yet its vacuum step lies 0.26 ± 0.05 V from that of the stack with no layer, for an unknown cause. So the zero of these shifts is unsure by about that much, and those from the blank were mostly more negative than the measured ones. This layer's mean shift is negative from the blank and positive from the stack with no layer, so the calculation doesn't show which way it moves a threshold.", "threshold_shift_of_all_cells_V": {"mean": -0.254, "standard_error": 0.106, "cells": 126, "mean_from_the_stack_with_no_layer": 0.026}, "r2SCAN": {"vacuum_step_hafnia_less_silica_eV": 1.224, "slab_gap_eV": 3.666, "highest_filled_state_shares": {"Si": 0.0, "O": 0.95, "Hf": 0.05, "P": 0.0, "Be": 0.0}, "lowest_empty_state_shares": {"Si": 0.29, "O": 0.64, "Hf": 0.02, "P": 0.0, "Be": 0.05}, "threshold_shift_V": -1.62, "largest_force_left_eV_per_angstrom": 0.09, "dopants": {"Be": {"effective_coordination_number": 2.96, "oxygen_bond_angstrom": 1.538, "share_of_its_oxygens_on_Si": 0.27, "share_of_its_oxygens_on_Hf": 0.64}, "P": {"effective_coordination_number": 3.94, "oxygen_bond_angstrom": 1.527, "share_of_its_oxygens_on_Si": 0.27, "share_of_its_oxygens_on_Hf": 0.53}}, "Si_O_Si_bridges": 42, "oxygens_on_one_Si": 12, "O_O_bonds": 0}, "structure_from_the_learned_potentials": {"cell_angstrom": [10.5, 10.5, 30.0], "elements": "Si O O Si Si Si Si O O Si Si O Si O O O O O O Si O O Si O O O O Si O Si O Si O O O O O O Si O O O Si O Si O Si Si O Si O Si Si O O Si O O O O O O O Si O Si O O O O O O O O O O Hf O O O O O O Hf Hf O Hf Hf Hf Hf O Hf O O Hf Hf Hf O O O O O O Hf Hf O O O O O O O Hf O O Hf O O O O O Hf O Hf O O O O O O O Hf O Hf O Hf Hf O O O Hf O Hf Hf O P O O O O O O O Be P P Be O P O O O O O Be Be", "tags": "1110011111001010100011011001101010001010101110000111001010011011011101011112112112111111121112112111212211211121221112212111221212211211211122111111111111111111111111", "positions_angstrom": [[0.937, 7.82, 14.86], [4.118, 4.445, 10.88], [2.115, 10.496, 11.8], [3.596, 3.694, 6.69], [5.059, 10.08, 8.51], [9.004, 4.64, 11.723], [3.305, 5.711, 11.567], [1.941, 6.608, 15.13], [9.695, 4.772, 15.432], [0.969, 10.058, 12.906], [6.963, 6.134, 8.278], [6.933, 4.547, 8.568], [9.036, 10.041, 10.964], [4.485, 0.013, 5.3], [4.051, 4.902, 15.195], [4.47, 0.942, 7.814], [7.809, 0.478, 11.332], [0.477, 1.61, 7.957], [4.698, 9.013, 7.363], [1.615, 8.083, 7.149], [2.666, 5.294, 12.987], [10.264, 5.908, 9.389], [4.222, 6.594, 6.643], [0.096, 4.531, 11.461], [8.198, 3.694, 10.718], [10.227, 4.294, 7.3], [6.672, 10.283, 8.677], [4.994, 8.267, 12.472], [1.741, 4.007, 15.334], [5.058, 1.201, 6.297], [7.207, 4.27, 14.857], [3.952, 9.093, 5.899], [9.963, 0.081, 9.759], [4.401, 7.62, 5.363], [2.312, 8.982, 5.94], [0.42, 6.954, 7.077], [0.968, 8.946, 16.083], [8.428, 6.353, 7.575], [4.349, 3.222, 9.817], [5.656, 6.439, 7.386], [10.05, 9.854, 12.206], [4.059, 3.789, 8.238], [3.61, 0.167, 11.171], [3.842, 1.842, 10.972], [7.288, 3.277, 9.465], [4.502, 2.638, 5.846], [7.608, 0.792, 7.778], [0.862, 3.185, 7.774], [8.03, 2.126, 8.649], [7.594, 7.375, 11.028], [1.376, 8.569, 13.503], [0.879, 5.019, 10.144], [9.959, 5.845, 7.816], [2.048, 3.235, 6.674], [8.61, 8.515, 10.583], [10.395, 0.1, 8.211], [6.806, 6.902, 9.693], [1.39, 3.783, 9.201], [3.802, 5.15, 6.042], [4.081, 9.921, 9.799], [4.56, 9.821, 12.224], [8.996, 0.065, 7.349], [0.286, 3.934, 17.66], [2.582, 5.218, 14.599], [0.916, 9.347, 7.95], [0.965, 4.67, 18.912], [5.854, 2.695, 9.902], [6.53, 7.99, 12.094], [6.688, 1.162, 6.462], [2.098, 5.984, 10.537], [2.917, 7.122, 7.558], [8.366, 6.121, 11.738], [3.959, 5.422, 20.067], [10.176, 5.235, 19.804], [4.682, 0.176, 18.141], [6.905, 0.249, 24.7], [6.518, 1.957, 15.039], [0.61, 0.498, 14.178], [8.835, 6.025, 23.06], [9.309, 7.528, 20.939], [5.618, 5.138, 18.039], [10.099, 3.985, 22.319], [3.593, 2.642, 13.733], [9.363, 0.426, 15.216], [8.359, 4.229, 19.397], [7.512, 6.772, 15.77], [3.072, 1.132, 19.034], [5.774, 6.323, 19.936], [0.326, 2.309, 21.305], [5.433, 5.826, 23.569], [6.872, 8.253, 20.582], [5.818, 2.223, 21.653], [6.939, 1.034, 16.786], [3.746, 9.417, 23.528], [5.68, 9.765, 19.747], [0.014, 5.968, 21.786], [7.772, 7.604, 22.354], [1.29, 8.003, 20.476], [7.706, 0.601, 14.022], [4.867, 7.952, 19.034], [6.818, 4.827, 24.544], [5.485, 3.337, 16.311], [0.538, 7.526, 22.824], [5.665, 9.868, 23.509], [2.869, 7.317, 19.573], [3.902, 7.624, 21.348], [7.579, 2.692, 22.61], [6.42, 6.073, 21.833], [7.711, 6.2, 19.138], [7.31, 9.649, 18.476], [2.157, 2.488, 22.445], [2.444, 8.817, 18.115], [2.91, 0.56, 22.272], [6.231, 7.896, 23.68], [1.603, 3.586, 19.977], [8.527, 8.199, 19.163], [4.209, 2.569, 20.258], [6.551, 0.281, 21.892], [4.791, 4.112, 22.546], [9.444, 9.926, 19.816], [3.679, 6.557, 24.072], [3.139, 4.122, 21.43], [7.662, 3.162, 17.947], [8.335, 1.0, 18.542], [8.714, 9.283, 22.971], [10.058, 0.817, 22.415], [2.155, 0.516, 17.037], [9.07, 2.412, 24.649], [9.291, 7.616, 17.338], [2.006, 5.651, 22.037], [4.626, 1.303, 23.096], [5.849, 5.418, 16.143], [4.75, 1.081, 15.545], [8.348, 0.941, 23.53], [4.789, 8.034, 14.079], [10.425, 9.27, 21.622], [8.472, 4.068, 23.745], [9.286, 2.414, 19.907], [1.574, 0.886, 20.396], [6.523, 3.964, 20.211], [2.629, 7.684, 22.828], [1.624, 9.615, 22.576], [5.575, 3.07, 18.512], [3.577, 2.728, 15.695], [5.796, 9.31, 16.044], [8.701, 3.933, 14.698], [3.318, 9.147, 15.719], [6.449, 1.424, 19.648], [6.0, 1.978, 12.935], [4.678, 7.1, 16.324], [8.939, 3.93, 13.178], [3.561, 2.689, 17.812], [9.652, 0.749, 17.101], [5.527, 0.231, 16.765], [8.735, 7.674, 15.92], [4.72, 8.407, 15.592], [7.159, 0.962, 12.599], [3.968, 10.495, 20.612], [2.224, 9.521, 16.828], [1.896, 5.892, 18.502], [8.51, 9.107, 15.483], [4.139, 7.092, 11.734], [8.79, 2.49, 15.183], [9.911, 7.249, 14.918], [0.442, 4.213, 16.207], [4.543, 2.303, 12.654]]}, "structure_after_r2SCAN": {"cell_angstrom": [10.5, 10.5, 30.0], "elements": "Si O O Si Si Si Si O O Si Si O Si O O O O O O Si O O Si O O O O Si O Si O Si O O O O O O Si O O O Si O Si O Si Si O Si O Si Si O O Si O O O O O O O Si O Si O O O O O O O O O O Hf O O O O O O Hf Hf O Hf Hf Hf Hf O Hf O O Hf Hf Hf O O O O O O Hf Hf O O O O O O O Hf O O Hf O O O O O Hf O Hf O O O O O O O Hf O Hf O Hf Hf O O O Hf O Hf Hf O P O O O O O O O Be P P Be O P O O O O O Be Be", "tags": "1110011111001010100011011001101010001010101110000111001010011011011101011112112112111111121112112111212211211121221112212111221212211211211122111111111111111111111111", "positions_angstrom": [[1.419, 7.899, 14.905], [4.204, 4.479, 10.832], [2.173, 10.556, 11.733], [3.596, 3.694, 6.69], [5.059, 10.08, 8.51], [9.076, 4.657, 11.706], [3.436, 5.737, 11.56], [2.448, 6.7, 15.152], [10.252, 4.856, 15.248], [1.136, 10.033, 12.891], [6.963, 6.134, 8.278], [6.933, 4.547, 8.568], [9.196, 9.97, 10.995], [4.485, 0.013, 5.3], [4.545, 4.922, 15.124], [4.47, 0.942, 7.814], [7.988, 0.42, 11.391], [0.477, 1.61, 7.957], [4.698, 9.013, 7.363], [1.615, 8.083, 7.149], [2.939, 5.281, 13.026], [10.332, 5.931, 9.372], [4.222, 6.594, 6.643], [0.166, 4.58, 11.448], [8.268, 3.711, 10.697], [10.227, 4.294, 7.3], [6.672, 10.283, 8.677], [5.096, 8.373, 12.391], [2.237, 4.102, 15.491], [5.058, 1.201, 6.297], [7.699, 4.332, 15.02], [3.952, 9.093, 5.899], [10.045, 0.087, 9.77], [4.401, 7.62, 5.363], [2.312, 8.982, 5.94], [0.42, 6.954, 7.077], [1.479, 9.023, 16.142], [8.428, 6.353, 7.575], [4.354, 3.197, 9.809], [5.656, 6.439, 7.386], [10.248, 9.667, 12.182], [4.059, 3.789, 8.238], [3.631, 0.232, 11.07], [3.704, 1.831, 10.596], [7.304, 3.286, 9.481], [4.502, 2.638, 5.846], [7.608, 0.792, 7.778], [0.862, 3.185, 7.774], [8.03, 2.126, 8.649], [7.677, 7.394, 10.983], [1.75, 8.628, 13.509], [0.954, 5.051, 10.137], [9.959, 5.845, 7.816], [2.048, 3.235, 6.674], [8.742, 8.478, 10.511], [10.395, 0.1, 8.211], [6.847, 6.917, 9.676], [1.39, 3.783, 9.201], [3.802, 5.15, 6.042], [4.09, 9.844, 9.771], [4.624, 9.929, 12.154], [8.996, 0.065, 7.349], [0.649, 4.156, 17.695], [3.034, 5.267, 14.646], [0.916, 9.347, 7.95], [1.497, 4.803, 18.923], [5.886, 2.711, 9.951], [6.624, 8.106, 11.978], [6.688, 1.162, 6.462], [2.174, 5.995, 10.578], [2.917, 7.122, 7.558], [8.393, 6.123, 11.731], [4.559, 5.472, 20.04], [10.742, 5.375, 19.838], [5.318, 0.279, 18.109], [7.527, 0.333, 24.704], [7.042, 2.101, 15.128], [0.784, 0.472, 14.148], [9.457, 6.109, 23.064], [9.929, 7.628, 20.954], [6.197, 5.256, 18.056], [10.721, 4.069, 22.323], [3.788, 2.537, 13.861], [9.676, 0.493, 15.371], [8.962, 4.323, 19.318], [8.016, 6.798, 15.814], [3.65, 1.134, 19.038], [6.363, 6.416, 19.976], [0.936, 2.412, 21.33], [6.054, 5.909, 23.574], [7.464, 8.338, 20.591], [6.441, 2.314, 21.673], [7.623, 0.989, 16.661], [4.367, 9.501, 23.532], [6.281, 9.839, 19.737], [0.629, 6.052, 21.809], [8.393, 7.687, 22.358], [1.926, 8.089, 20.485], [8.142, 0.745, 14.028], [5.451, 8.037, 19.011], [7.439, 4.911, 24.548], [5.935, 3.422, 16.4], [1.159, 7.61, 22.828], [6.287, 9.952, 23.514], [3.471, 7.399, 19.56], [4.536, 7.651, 21.336], [8.201, 2.776, 22.614], [7.058, 6.147, 21.843], [8.292, 6.294, 19.155], [7.917, 9.722, 18.484], [2.779, 2.572, 22.449], [3.009, 9.055, 18.168], [3.531, 0.644, 22.276], [6.852, 7.98, 23.684], [2.153, 3.712, 19.97], [9.112, 8.27, 19.198], [4.796, 2.618, 20.289], [7.172, 0.365, 21.897], [5.413, 4.196, 22.551], [10.028, 10.028, 19.851], [4.3, 6.641, 24.076], [3.751, 4.201, 21.439], [8.178, 3.202, 17.942], [8.957, 1.065, 18.649], [9.335, 9.367, 22.975], [10.679, 0.901, 22.419], [2.709, 0.67, 16.956], [9.692, 2.496, 24.653], [9.819, 7.668, 17.357], [2.628, 5.735, 22.041], [5.247, 1.387, 23.1], [6.315, 5.502, 16.171], [5.308, 1.192, 15.593], [8.969, 1.025, 23.534], [5.086, 8.138, 14.01], [11.038, 9.364, 21.659], [9.093, 4.152, 23.749], [9.872, 2.526, 19.931], [2.181, 0.982, 20.408], [7.136, 4.063, 20.203], [3.25, 7.768, 22.832], [2.246, 9.699, 22.58], [6.105, 3.195, 18.597], [4.033, 2.763, 15.842], [6.283, 9.364, 15.914], [9.168, 3.997, 14.694], [3.796, 9.255, 15.72], [7.039, 1.51, 19.657], [6.392, 2.109, 13.023], [5.134, 7.178, 16.253], [9.093, 3.934, 13.155], [4.041, 2.768, 17.903], [10.249, 0.842, 17.197], [6.137, 0.258, 16.723], [9.222, 7.715, 15.958], [5.163, 8.489, 15.521], [7.506, 1.033, 12.67], [4.565, 10.534, 20.602], [2.735, 9.659, 16.828], [2.466, 5.987, 18.474], [8.94, 9.133, 15.521], [4.233, 7.156, 11.714], [9.346, 2.592, 15.224], [10.396, 7.326, 14.958], [0.88, 4.324, 16.222], [4.946, 2.283, 13.074]]}, "run_times": ["melt and quench of 2 cells with the learned potential PET-MAD, 64 runs (166 atoms): 2,256 to 5,092 s each on 4 vCPUs (AMD EPYC, Intel Xeon).", "r²SCAN relaxation, 126 runs (166 atoms): 120 to 810 s each on 16 vCPUs (AMD EPYC, Intel Xeon).", "HSE06 single point, 4 runs (166 atoms): 592 to 668 s each on 16 vCPUs (AMD EPYC, Intel Xeon)."]}